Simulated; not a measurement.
{"formula": "TlAgSrF6", "space_group": "P4_2nm", "property": "Bader charges", "method": {"name": "r²SCAN, with Bader's analysis of the density", "program": "our DFT code", "known_error": "In our tests on over 100 crystals, our DFT code's and VASP's mean charges of an element differed by 0.01 e in the median, and by about 0.3 e at most, in perchlorates, where our DFT code's match a calculation with all the electrons."}, "notes": ["A Bader charge is not an oxidation state: in a salt it's usually smaller, and in an alloy it also counts how the atoms share the space.", "Our own script averages the atoms' charges, and gives any maximum of the density on a bond between two like atoms of a non-metal or metalloid to those atoms.", "The values leave out spin–orbit coupling.", "The remaining notes are on the crystal's structure and ground state.", "r²SCAN puts Cu's and Ag's filled d levels too high, so such a compound's gap is typically 1 to 2 eV too narrow, and can close."], "values": {"mean_charges_e": {"Tl": 1.93, "Ag": 0.82, "Sr": 1.74, "F": -0.75}, "mean_basin_volumes_Å3": {"Tl": 15.5, "Ag": 21.0, "Sr": 17.8, "F": 17.3}}, "structure": {"cell": {"a": 5.354, "c": 11.09}, "sites": [["Tl", "2a", 0, 0, 0], ["Ag", "2a", 0, 0, 0.3352], ["Sr", "2a", 0, 0, 0.667], ["F", "4c", 0.1853, 0.1853, 0.8485], ["F", "4c", 0.186, 0.186, 0.1502], ["F", "4c", 0.2136, 0.2136, 0.5049]], "relaxed_in": "r²SCAN", "starting_structure": "a calculated one from the Alexandria database"}, "ground_state": {"method": "r²SCAN", "program": "our DFT code", "energy_above_hull_meV_per_atom": 80, "magnetic_order": "none"}, "run_times": {"this_property": ["Our DFT code, r²SCAN single point with Bader charges (18 atoms, 128 k-points): 54 s on 4 vCPUs (Intel Xeon)."]}}